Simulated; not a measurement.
{"reaction": "AuMe(PEt3) → AuMe + PEt3", "what": "Loss of PEt3 from methyl(triethylphosphine)gold as a neutral molecule, in the gas", "ligands": {"Me": "methyl", "PEt3": "triethylphosphine"}, "about": "Each species is calculated as one uncharged molecule in vacuum, in its lowest form found, whatever its form in a real solid, liquid or vapour. Molecules are chosen to fill series, and some have never been made.", "series": ["Loss of L from AuMeL as a neutral molecule, in the gas"], "method": {"program": "The DFT code, in Gaussian basis sets, with all electrons and scalar relativity (X2C).", "structures": "Shapes, conformers and spins were searched with the learned potential OrbMol-v2. The lowest few of each spin were then relaxed in PBE0-D3(BJ), which also gave the harmonic vibrations. That used x2c-TZVPPall on C and H, and the energies' basis on other atoms.", "energies": "Single points on those structures, each with a search for lower electronic states, in x2c-TZVPPall (quadruple zeta from K on) with added diffuse functions, and with no counterpoise correction. Open shells are unrestricted, and so is a singlet where that lowers it. Each species has the spin that is lowest in ωB97M-V, which is the main method. ωB97M(2) is a double hybrid. Its second-order term can fail badly for a partly filled d shell, above all in the first row.", "CCSD(T)": "On restricted Hartree–Fock orbitals, in x2c-TZVPPall, plus MP2's change on going to x2c-QZVPPall with added diffuse functions. Hf to Hg instead have cc-pwCVTZ-PP and cc-pwCVQZ-PP, with core potentials. The valence is correlated, with any shells just under it, and the rest is frozen. It isn't extrapolated to a complete basis.", "thermal_terms": "An ideal gas at 1 bar, of rigid rotors with PBE0-D3(BJ)'s unscaled harmonic vibrations. The entropy of modes under about 100 cm⁻¹ is damped by Grimme's formula. Only one conformer counts, so entropies and free energies of floppy molecules are rough. All the methods share these terms, and the spin–orbit shift.", "charges_and_bond_orders": "Intrinsic charges and spin populations come from the DFT code's own form of intrinsic atomic orbitals, and bond orders are Wiberg–Mayer indices in similar orbitals.", "spin_orbit_coupling": "Its shift is that of self-consistent two-component PBE0, in a triple-zeta basis with spin–orbit core potentials on heavy atoms. A light degenerate radical has its first-order lowering instead, and a free F, Cl or Br atom has its hydride's shift plus that lowering (an atom's from the DFT code's built-in PBE atom)."}, "check_against_measurements": "On 25 measured binding enthalpies of neutral ligands (mostly CO on transition metals, and amines and ethers on group 13), ωB97M-V is off by a mean of 13 kJ/mol (12%), and misses the marks that were set beforehand. Its changes between like molecules are 52% off, and 23 of the 27 clear ones have the right sign. The other methods' mean errors are PBE0-D3(BJ) 14% (a miss), r²SCAN-D4 17% (a miss), ωB97M(2) 27% (a miss), CCSD(T) 9.9% on 18. CCSD(T)'s leaves out 2 cases with a free Cu atom or opposed spins, withheld by a rule made after this check showed that such values can be far off.", "check_of_the_search": "Of 139 random reactions that were searched again, with 2.5 times the effort and other random starts, 0 of 263 species and 2 of 32 saddles came out over 4 kJ/mol lower. The largest fall in a barrier was 41 kJ/mol (13%). The reaction enthalpies moved by a mean of 0.1 kJ/mol (0.04%). That leaves out 1 whose repeat hadn't ended.", "products_less_reactants": {"enthalpy_at_298_K_kJ_per_mol": {"ωB97M-V": 198.9, "PBE0-D3(BJ)": 205.5, "r²SCAN-D4": 205.2, "ωB97M(2)": 207.5, "CCSD(T)": 194.0}, "agreement": "The 5 values agree on its sign. They span 14 kJ/mol, or 7% of ωB97M-V's.", "its_parts_kJ_per_mol": {"ωB97M-V electronic energy": 200.0, "spin–orbit shift": 4.7, "PBE0-D3(BJ) zero-point energy": -4.4, "heating to 298 K": -1.4}, "PBE0-D3(BJ)_entropy_at_298_K_J_per_mol_K": 152, "ωB97M-V_Gibbs_energy_at_1_bar_kJ_per_mol": {"298 K": 154, "500 K": 120, "700 K": 88}, "D3(BJ)_dispersion's_part_of_PBE0's_value_kJ_per_mol": 19.0}, "the_broken_bond_in_PBE0-D3(BJ)": {"ligand": "PEt3", "distances_Å": {"Au–P": 2.291}, "bond_order": 0.49, "relaxed_force_constant_N_per_m": 174, "ligand's_intrinsic_charge_e": 0.25, "ligand's_Bader_charge_e": 0.36, "electronic_energy_to_part_the_unrelaxed_fragments_kJ_per_mol": 218, "their_relaxation_afterwards_kJ_per_mol": {"the rest": -6, "the ligand": -5}}, "ceilings_on_the_rate": {"method": "A rough ceiling, as no path was searched: the equilibrium constant, times the rate at which the two products would rejoin if every collision of hard spheres 5 Å across did so, and at most kT/h. A barrier to rejoining, a change of spin or the need to line up makes the real rate lower, perhaps by powers of ten. It's the forward rate alone, in the high-pressure limit, so a small molecule at a reactor's pressure can be far slower, and a surface far faster. The rates aren't checked against measurements, and an error of 10 kJ/mol changes one 8-fold at 300 °C. The methods share their entropies, whose error can be tenfold too, and isn't in the spread.", "200 °C": {"log10_of_the_rate_per_s": {"ωB97M-V": -4.1, "PBE0-D3(BJ)": -4.9, "r²SCAN-D4": -4.8, "ωB97M(2)": -5.1, "CCSD(T)": -3.6}, "spread_across_methods_in_powers_of_ten": 1.5, "in_ωB97M-V": {"set_by": "the products' parting", "ΔH_kJ_per_mol": 196, "log10_of_the_prefactor_of_exp(−ΔH/RT)_per_s": 17.5}}, "300 °C": {"log10_of_the_rate_per_s": {"ωB97M-V": -0.3, "PBE0-D3(BJ)": -0.9, "r²SCAN-D4": -0.9, "ωB97M(2)": -1.1, "CCSD(T)": 0.2}, "spread_across_methods_in_powers_of_ten": 1.2, "in_ωB97M-V": {"set_by": "the products' parting", "ΔH_kJ_per_mol": 195, "log10_of_the_prefactor_of_exp(−ΔH/RT)_per_s": 17.5}}, "400 °C": {"log10_of_the_rate_per_s": {"ωB97M-V": 2.4, "PBE0-D3(BJ)": 1.9, "r²SCAN-D4": 1.9, "ωB97M(2)": 1.8, "CCSD(T)": 2.8}, "spread_across_methods_in_powers_of_ten": 1.1, "in_ωB97M-V": {"set_by": "the products' parting", "ΔH_kJ_per_mol": 193, "log10_of_the_prefactor_of_exp(−ΔH/RT)_per_s": 17.4}}}, "species": [{"species": "AuMe(PEt3)", "name": "methyl(triethylphosphine)gold", "formula": "C7H18AuP", "spin": "singlet", "starts_relaxed": {"by the learned potential": 48, "by DFT, until clearly higher": 3}, "in_PBE0-D3(BJ)": {"bonds_to_the_centre": [{"ligand": "Me", "count": 1, "distances_Å": {"Au–C": 2.057}, "bond_order": 0.66, "relaxed_force_constant_N_per_m": 238, "ligand's_intrinsic_charge_e": -0.47}, {"ligand": "PEt3", "count": 1, "distances_Å": {"Au–P": 2.291}, "bond_order": 0.49, "relaxed_force_constant_N_per_m": 174, "ligand's_intrinsic_charge_e": 0.25}], "angles_degrees": {"C–Au–P": [180]}, "centre's_charge_e": {"intrinsic": 0.22, "Bader": -0.06}, "dipole_moment_D": 5.8, "highest_filled_level_eV": -6.15, "orbital_gap_eV": 5.8, "zero_point_energy_kJ_per_mol": 620.1, "entropy_at_298_K_J_per_mol_K": 516, "strongest_harmonic_infrared_bands_[cm⁻¹,km/mol]": [[774, 57], [3024, 56], [3053, 71], [3102, 47], [3131, 109]], "atoms_Å": "Au 0.000 0.000 0.000; C -1.841 -0.429 0.812; H -2.648 -0.036 0.187; H -1.989 -1.508 0.908; H -1.945 0.013 1.807; C 1.855 3.251 -0.592; C 2.786 2.066 -0.383; P 2.049 0.476 -0.909; C 2.080 0.583 -2.736; C 1.501 -0.648 -3.414; C 3.366 -0.739 -0.540; C 3.538 -0.996 0.949; H 0.909 3.095 -0.072; H 2.308 4.168 -0.213; H 1.631 3.408 -1.649; H 3.022 1.959 0.678; H 3.734 2.203 -0.912; H 3.110 0.769 -3.057; H 1.495 1.467 -3.002; H 1.484 -0.520 -4.497; H 2.087 -1.543 -3.198; H 0.480 -0.831 -3.075; H 4.299 -0.392 -0.996; H 3.083 -1.664 -1.048; H 2.598 -1.322 1.397; H 4.287 -1.770 1.123; H 3.865 -0.099 1.479"}}, {"species": "AuMe", "name": "methylgold", "formula": "CH3Au", "spin": "singlet", "spins_tried": ["singlet", "triplet"], "starts_relaxed": {"by the learned potential": 22, "by DFT, until clearly higher": 10}, "in_PBE0-D3(BJ)": {"bonds_to_the_centre": [{"ligand": "Me", "count": 1, "distances_Å": {"Au–C": 2.001}, "bond_order": 1.03, "relaxed_force_constant_N_per_m": 252, "ligand's_intrinsic_charge_e": -0.14}], "centre's_charge_e": {"intrinsic": 0.14, "Bader": -0.01}, "dipole_moment_D": 0.39, "highest_filled_level_eV": -7.04, "orbital_gap_eV": 4.98, "zero_point_energy_kJ_per_mol": 93.6, "entropy_at_298_K_J_per_mol_K": 258, "strongest_harmonic_infrared_bands_[cm⁻¹,km/mol]": [[801, 59], [1202, 40], [1441, 2], [3059, 10], [3169, 2]], "atoms_Å": "Au 0.000 0.000 0.000; C -0.574 1.166 -1.521; H -1.550 1.582 -1.271; H -0.629 0.545 -2.413; H 0.170 1.953 -1.635"}}, {"species": "PEt3", "name": "triethylphosphine", "formula": "C6H15P", "smiles": "CCP(CC)CC", "spin": "singlet"}], "run_times": ["search over shapes, conformers and spins, with the learned potential OrbMol-v2, 3 runs (5 to 27 atoms): 20 to 146 s each on 4 vCPUs (AMD EPYC, Intel Xeon).", "PBE0-D3(BJ) relaxations and vibrations, in the DFT code (27 atoms): 410 s on 16 vCPUs (AMD EPYC).", "single points in four functionals, with PBE0's charges and bond orders, in the DFT code (27 atoms): 218 s on 16 vCPUs (AMD EPYC).", "PBE0-D3(BJ) relaxations and vibrations, in the DFT code (5 atoms): 449 s on 4 vCPUs (AMD EPYC).", "single points in four functionals, with PBE0's charges and bond orders, in the DFT code (5 atoms): 108 s on 4 vCPUs (AMD EPYC).", "PBE0-D3(BJ) relaxations and vibrations, in the DFT code (22 atoms): 71 s on 8 vCPUs (AMD EPYC).", "single points in four functionals, with PBE0's charges and bond orders, in the DFT code (22 atoms): 69 s on 8 vCPUs (AMD EPYC).", "PBE0 single points without and with spin–orbit coupling, in the DFT code, 2 runs (22 to 27 atoms): 8 to 30 s each on 8 vCPUs (AMD EPYC).", "CCSD(T) in a triple-zeta basis, and MP2 in a quadruple-zeta one, in the DFT code (27 atoms): 49 s on one H200.", "PBE0 single points without and with spin–orbit coupling, in the DFT code (5 atoms): 10 s on 4 vCPUs (AMD EPYC).", "CCSD(T) in a triple-zeta basis, and MP2 in a quadruple-zeta one, in the DFT code (5 atoms): 19 s on 8 vCPUs (AMD EPYC).", "CCSD(T) in a triple-zeta basis, and MP2 in a quadruple-zeta one, in the DFT code (22 atoms): 247 s on 16 vCPUs (AMD EPYC).", "PBE0-D3(BJ) single points of the two unrelaxed fragments, in the DFT code (5 atoms): 13 s on 8 vCPUs (AMD EPYC)."]}